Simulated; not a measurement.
{"film": "amorphous InGaZnO₄ (cooled at 270 K/ps)", "defect": "one H in an oxygen vacancy", "method": "Plane-wave PAW DFT in VASP 6.6.1, with the potentials In_d, Ga_d_GW, Zn, O and H, at 450 eV, in a periodic amorphous cell of about 72 metal atoms, made self-consistent at the one k-point (¼, ¼, ¼). Each run begins with a rough one in PBEsol, which in a charged cell gives a BRMIX warning, as it starts from neutral atoms. Every run is a single point at a structure that r²SCAN relaxed in our DFT code, in a cell that a learned potential had quenched. A defect's structure is a minimum from a search about one site. It needn't be the lowest there, nor its charge the stable one. The cell has one defect for about 100 O, and a uniform background cancels any charge. Its O are matched to the perfect film's by the least movement, which also names any vacant site, and a distance from the defect is from the nearest of that site and its H. r²SCAN and LAK are meta-GGAs, and HSE06 is a screened hybrid. A quadrupole coupling, as NMR sees it, is C_Q = eQV_zz/h, where V_zz is the largest principal value in size of the electric field gradient at the nucleus, with the atoms at rest and no spin. η is that tensor's asymmetry, from 0 to 1, and near 1 the sign of C_Q means little. Q is 2.85783 for ²H, −25.58 for ¹⁷O, 772 for ¹¹⁵In, 107 for ⁷¹Ga and 122 for ⁶⁷Zn, in mb (Pyykkö, Mol. Phys. 116, 1328, 2018), the last good to 8%. The cores are frozen, so their polarisation is left out. The atoms described are any H, any hydroxyl's O, the nearest metal to any H on metal and, where electrons are trapped, the nearby metal or pair of metals whose spheres gain most s electrons in r²SCAN. Beside an H, those must also match the metals that hold the electrons in our DFT code. If that leaves no O or no metal, the most changed one is added, which is that within 4 Å whose 1s level the defect moves most, up or down. In, Ga and Zn count as bonded to O within 2.65, 2.35 and 2.5 Å, and to H within 2.45, 2.2 and 2.25, and H to O within 1.3.", "film's_making": "The film is modelled by 8 cubic, periodic and stoichiometric cells of 168 atoms, with no surface and no hydrogen of their own. A learned potential cooled each from a melt, at 270 K/ps from 1,900 to 700 K, at no pressure. r²SCAN relaxed the cells to zero pressure, though a cube keeps a shear stress of about 1 GPa, and aged them: it put a vacancy (neutral, and +2) or a proton at each O, or a hydride beside each metal atom, relaxed, undid that and relaxed again, and kept any form that was over 0.04 eV lower with no O–O or metal–metal bond. A wider search can still find lower ones. A sputtered or ALD film isn't made so, and its structure may differ.", "known_errors": "Against PySCF's r²SCAN with all electrons in 11 small molecules, the gradients at In, Ga and Zn were on average 10 to 12% too small with the usual potentials, and 2 to 4% with semicore ones, which free the next s and p shells. With either they were about 4% too small at O, and 3% too large at H. In four cells of amorphous InGaZnO₄, semicore potentials raised In's by 10%, Ga's by 9% and Zn's by 4%. No value here is corrected for that. In five defects' cells with the usual potentials, a cutoff of 600 eV or four k-points moved an element's in r²SCAN by under 1% on average. No larger cell was tried, and no second code has repeated a film.", "lab_check": "Against seven measured couplings of Zn, Ga and O in crystalline oxides and hydroxides, r²SCAN's median miss was 20%, which misses our bar of 15%, LAK's 20% and HSE06's 18%. r²SCAN's were 20 to 26% too small at three Ga, 43% at the one Zn, and up to 17% too large at three O. With semicore potentials, which we tried afterwards, its median miss was 18%. We found none at In or H, or in a film.", "series": "Quadrupole couplings: single H atoms in oxygen vacancies in amorphous InGaZnO₄ (cooled at 270 K/ps)", "cell": {"name": "cell 6, site 100", "atoms_with_no_defect": "In24 Ga24 Zn24 O96", "side_Å": 12.91, "film's_density_g/cm³": 5.75}, "charge": "+1", "hydrogen_is": "H on metal", "metals_about_the_vacant_site_in_the_perfect_film": "In2GaZn", "atoms_within_4_Å_of_the_defect_or_described_below,_by_their_numbers_in_this_cell,_xyz_in_Å": "the vacant site: -0.30 0.06 -0.08; H 167: 0.00 0.00 0.00; Ga 29: 1.13 0.95 -0.59; Zn 64: -1.62 0.34 1.70; In 7: 0.84 -1.89 1.14; O 121: -1.17 -1.61 1.59; O 74: 1.32 -0.07 -2.22; O 112: -0.48 1.90 1.74; O 108: -0.40 -2.26 -1.54; O 142: 2.57 1.02 0.55; In 9: -1.06 -0.72 -2.70; O 81: 0.62 2.60 -1.30; O 95: -2.08 2.53 -0.59; O 97: 1.35 -0.59 2.73; O 157: 2.20 -2.43 -0.37; O 106: -2.94 -0.85 -1.87; Ga 34: -1.05 2.59 -2.10; Zn 69: 1.47 -2.12 -2.20; O 161: -1.22 1.21 -3.29; Ga 32: 2.93 0.14 2.18; Zn 59: -1.35 3.43 0.97; O 109: -3.43 1.27 1.47", "nuclei": [{"nucleus": "²H of atom 167", "is": "an H on metal", "neighbours_(and_how_many_O_each_metal_has)": "Ga at 1.59 Å (3 O), In at 2.36 Å (4 O); nearest O at 2.55 and 2.58 Å", "C_Q_MHz": {"r²SCAN": 0.066, "LAK": 0.069, "HSE06": 0.067}, "η": {"r²SCAN": 0.14, "LAK": 0.13, "HSE06": 0.16}}, {"nucleus": "¹⁷O of atom 74", "is": "the most changed O within 4 Å", "neighbours_(and_how_many_O_each_metal_has)": "Ga at 1.86 Å (4 O), Ga at 1.93 Å (3 O), Zn at 2.06 Å (5 O), In at 2.51 Å (5 O)", "from_the_defect_Å": 2.58, "in_the_perfect_film": "Ga at 1.81 Å (4 O), Zn at 1.95 Å (5 O), In at 2.14 Å (5 O)", "moved_from_there_Å": 0.25, "in_the_perfect_film_in_r²SCAN": {"C_Q_MHz": -4.02, "η": 0.81}, "C_Q_MHz": {"r²SCAN": 2.84, "LAK": 2.65, "HSE06": 2.99}, "η": {"r²SCAN": 0.53, "LAK": 0.53, "HSE06": 0.54}}, {"nucleus": "⁷¹Ga of atom 29", "is": "the nearest metal to an H on metal", "neighbours": "O at 1.83, 1.86 and 1.93 Å; H at 1.59 Å; nearest metal Ga at 3.12 Å", "from_the_defect_Å": 1.59, "in_the_perfect_film": "O at 1.81, 1.83, 1.86 and 1.93 Å; nearest metal Zn at 2.98 Å", "moved_from_there_Å": 1.0, "in_the_perfect_film_in_r²SCAN": {"C_Q_MHz": 17.4, "η": 0.64}, "C_Q_MHz": {"r²SCAN": 19.1, "LAK": 19.1, "HSE06": 19.7}, "η": {"r²SCAN": 0.31, "LAK": 0.32, "HSE06": 0.3}}], "other_atoms_within_4_Å": {"columns": "the atom (and its neighbours), its distance from the defect in Å, C_Q in MHz in the perfect film in r²SCAN, the same here in r²SCAN, LAK and HSE06, and η here in r²SCAN", "rows": ["Zn 64 (4 O, was 5 O) 2.23 21.2 24.8 25.4 25.3 0.69", "In 7 (4 O and 1 H, was 6 O) 2.36 -238 -249 -249 -267 0.37", "O 121 (In2Zn2) 2.52 4.62 5.26 4.91 5.54 0.74", "O 112 (InZn2, was InGaZn2) 2.59 -2.89 4.32 4.03 4.50 0.78", "O 108 (In2Zn, was In3Zn) 2.75 2.37 -3.61 -3.40 -3.84 0.06", "O 142 (InGa2) 2.82 -4.40 -5.06 -4.82 -5.24 0.97", "In 9 (5 O) 2.84 354 -319 -318 -338 0.68", "O 81 (InGa2) 2.96 5.53 5.63 5.29 5.85 0.37", "O 95 (Ga2Zn) 3.09 5.09 5.20 4.93 5.31 0.45", "O 97 (InGaZn) 3.10 5.50 5.65 5.22 5.89 0.15", "O 157 (In2Zn2) 3.30 -3.85 -4.70 -4.49 -4.93 0.11", "O 106 (InGaZn) 3.32 5.14 4.57 4.15 4.83 0.39", "Ga 34 (4 O) 3.32 15.3 13.6 13.6 14.1 0.35", "Zn 69 (5 O) 3.39 27.0 12.9 13.2 12.6 0.88", "O 161 (InGaZn) 3.54 4.95 5.20 4.84 5.41 0.40", "Ga 32 (4 O) 3.66 18.6 -12.9 -12.9 -13.6 0.97", "Zn 59 (4 O) 3.69 24.6 25.0 25.4 25.4 0.68", "O 109 (Ga2Zn2) 3.70 2.97 2.67 2.48 2.78 0.70"]}, "run_times": ["r²SCAN ground state, with core levels and field gradients, in VASP, 2 runs (168 atoms): 670 to 820 s each on 16 vCPUs (AMD EPYC, Intel Xeon).", "LAK ground state, with core levels and field gradients, in VASP (168 atoms): 799 s on 16 vCPUs (Intel Xeon).", "HSE06 ground state, with core levels and field gradients, in VASP (168 atoms): 2,970 s on 16 vCPUs (AMD EPYC)."]}